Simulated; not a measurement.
{"formula": "Ti3Cu3O", "space_group": "Fd-3m", "property": "dilute substitutional solute", "of": {"solute": "Si"}, "method": {"name": "r²SCAN supercell, relaxed in a fixed cell and corrected for its strain", "program": "dft", "known_error": "In pure non-magnetic metals, plain r²SCAN missed 22 measured heats of solution by 0.13 eV on average and up to 0.5, 32 changes of volume by 0.6 Å³ and up to 3.8, with transition metals' the worst, and 18 bindings with a vacancy by 0.07 eV and up to 0.2, and all three heats at saturation were 0.3 to 0.7 eV too high; no compound was checked; no magnet was checked in this functional."}, "notes": ["One atom of Si took the place of one of Cu or Ti or O in a ferromagnetic supercell of 112 atoms that repeats every 11.2 Å, and the atoms were relaxed in the fixed cell. Each of four unlike sites was calculated.", "An element's sites are numbered in the order in which the structure lists them.", "The remaining notes are on the crystal's structure and ground state.", "r²SCAN binds monovalent Cu in oxides too weakly against divalent Cu and the metal, by about 0.1 eV for each Cu atom in our test against measurement. So it makes Cu₂O unstable against CuO and Cu, though the real one is stable."], "caution": "Some of these results are doubtful; see the notes after them.", "values": {"replaces": "Cu", "site": ["Cu", "16c", 0, 0, 0], "heat_of_solution_from_its_element_eV": -1.5, "chemical_potential_of_the_replaced_atom_for_that_heat_from_its_element_eV": -0.02, "heat_of_solution_at_saturation_eV": 0.11, "change_of_volume_Å3_per_solute_atom": -0.9}, "structure": {"origin_choice": 2, "cell": {"a": 11.167}, "sites": [["Ti", "48f", 0.4389, 0.125, 0.125], ["Cu", "16c", 0, 0, 0], ["Cu", "32e", 0.2087, 0.2087, 0.2087], ["O", "16d", 0.5, 0.5, 0.5]], "relaxed_in": "r²SCAN", "starting_structure": "a measured one from the Crystallography Open Database"}, "ground_state": {"method": "r²SCAN", "program": "dft", "energy_above_hull_meV_per_atom": 5, "magnetic_order": "ferromagnetic"}, "notes_on_the_results": {"notes": ["Its heat of solution on Cu1 is −1.50 eV, counted from Si (space group Fd-3m), so dissolving it gives off heat. That is for the growth of the host that favours the solute most, with a chemical potential, counted from the element at 0 K, of −0.02 eV for Cu, in equilibrium with solid TiCu₄ from the Materials Project, solid TiO from the Materials Project and solid Ti₄Cu₂O from the Materials Project. The heat would be −1.47 eV on Cu2, 0.78 eV on Ti and 1.21 eV on O, in the growth that favours each. At saturation the heat on Cu1 is 0.11 eV, with chemical potentials, counted from the elements at 0 K, of −1.61 eV for Si and −0.02 eV for Cu, in equilibrium with solid TiCu₄ from the Materials Project, solid TiO from the Materials Project, solid Ti₄Cu₂O from the Materials Project and solid Ti₃SiO from Alexandria. That heat depends on how stable solid Ti₃SiO really is, for which only a predicted structure was used. The higher the heat at saturation, the less dissolves.", "With the Si on Cu1, relaxing moves the nearest atoms: 6 Cu by 0.02 Å inwards; 6 Ti by 0.01 Å inwards. The Si stays on the site, and as nearest neighbours has 6 Cu at 2.40 Å and 6 Ti at 2.88 Å. By the cell's stress and the host's bulk modulus, each atom of Si would shrink the crystal by 0.9 Å³, or 7% of a mean atom's volume. The Si has next to no moment. It changes the crystal's net moment by +0.37 μB.", "On Cu2 the Si would change the volume by −1.2 Å³, and has 6 Cu at 2.37 to 2.60 Å and 6 Ti at 2.67 to 2.88 Å. On Ti it would change the volume by +0.2 Å³, ends 0.70 Å off the site, and has 6 Cu at 2.37 to 2.56 Å, 2 O at 2.71 Å and 4 Ti at 2.83 Å. On O it would change the volume by +11.7 Å³, ends 0.86 Å off the site, and has 6 Ti at 2.38 to 2.60 Å.", "No site between the atoms was calculated. Each cell was relaxed again after the Si had been pushed 0.3 Å off its place, so that no symmetry could hold it. That lowered the cell's energy by 0.51 eV for the lone Si on O, and the results above are for that form. A lower form may still have been missed. Zero-point motion and the entropy of vibrations are left out.", "The remaining notes are on the crystal's structure and ground state.", "DFT often gives a metal weak moments that the real one lacks, so this one's may not be real."]}, "run_times": {"this_property": ["Choice of a supercell, 2 runs: 1 s each on 16 vCPUs (AMD EPYC).", "r²SCAN single point (28 atoms, 432 k-points, spin-polarised): 24 s on 16 vCPUs (AMD EPYC).", "r²SCAN single point, 6 runs (spin-polarised): from 27 s (28 atoms, 432 k-points) to 14 min (112 atoms, 108 k-points) on 16 vCPUs (AMD EPYC), summing to 35 min.", "r²SCAN single point (112 atoms, 108 k-points, spin-polarised): 21 min on 32 vCPUs (Intel Xeon).", "r²SCAN relaxation in a fixed cell, 13 runs (112 atoms, 3×3×3 k-mesh, spin-polarised): from 2.1 min (4 steps) to 14 min (5 steps) on 16 vCPUs (AMD EPYC), summing to 1.7 h.", "Together these used 48 vCPU-hours.", "Its runs, timed or not, include those on the perfect crystal, but not any shared ones behind its elements' energies and its competing phases."]}}